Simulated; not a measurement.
{"formula": "Hf2NbCo", "space_group": "P4/mmm", "property": "magnetic ground state among collinear orders", "method": {"name": "r²SCAN", "program": "dft", "known_error": "On metals of V to Ni other than oxides and halides in our tests, it told rightly whether a magnet has a net moment or is an antiferromagnet in 82 of 96, made strong magnets' net moments 14% too large on average, and gave moments to 13 of 22 that have no magnetic order. Its competing phases and elements may have used any of our builds. Put on one zero, their energies agreed within 0.13 meV per atom in nine of ten, but about one magnetic run in fifty ended in another state."}, "notes": ["The moments are spins alone, and a site's is that within a sphere whose radius is about 0.4 of its atom's shortest bond.", "The values with spin–orbit coupling rest on a further run, with no atom moved and the spins started along c. All the others leave it out.", "The polarisation is averaged over about 0.1 eV.", "Moments that are too large can reverse the polarisation's sign, as they do in iron.", "r²SCAN puts the magnetic metals Cr, Fe and Co too low in energy beside many of their compounds, so one that has been made can seem unstable, most of all where that element is among its competing phases.", "In our tests r²SCAN made most magnetic metals' net moments too large, a few by over half. A weak moment can be several times too large, and even a large one may not be real."], "caution": "Some of these results are doubtful; see the notes after them.", "structure": {"cell": {"a": 3.151, "c": 7.251}, "sites": [["Hf", "2g", 0, 0, 0.2793], ["Nb", "1c", 0.5, 0.5, 0], ["Co", "1d", 0.5, 0.5, 0.5]], "relaxed_in": "r²SCAN", "starting_structure": "a calculated one from the Alexandria database"}, "values": {"magnetic_order": "ferromagnetic", "kind_of_order_is_decided_in_this_method": true, "net_moment_μB_per_formula_unit": 0.84, "magnetisation_T": 0.14, "site_moments_μB": {"Hf": -0.07, "Nb": -0.09, "Co": 1.37}, "spin_polarisation_at_fermi_level_percent": 2, "with_spin_orbit": {"sizes_of_spin_moments_μB": {"Co": 1.37}, "net_spin_moment_μB_per_formula_unit": 0.84}, "without_it_on_the_same_k_points": {"sizes_of_spin_moments_μB": {"Co": 1.37}, "net_spin_moment_μB_per_formula_unit": 0.83}, "list_of_orders": [{"order": "parallel spins", "energy_meV_per_magnetic_atom": 0}, {"order": "spins opposed in none of the Co–Co pairs at 3.16 Å and half at 7.21 Å", "energy_meV_per_magnetic_atom": 9.5}, {"order": "spins opposed in none of the Co–Co pairs at 3.16 Å and all at 7.21 Å", "energy_meV_per_magnetic_atom": 21}, {"order": "spins opposed in half of the Co–Co pairs at 3.16 Å and none at 7.21 Å", "energy_meV_per_magnetic_atom": 56}, {"order": "spins opposed in all of the Co–Co pairs at 3.16 Å and none at 7.21 Å", "energy_meV_per_magnetic_atom": 80}]}, "ground_state": {"method": "r²SCAN", "program": "dft", "energy_above_hull_meV_per_atom": 72}, "notes_on_the_results": {"notes": ["By their coarse meshes of k-points, the list's energies can be several meV off.", "This is the lowest state found from nine collinear starts. The list's distances and energies, per Co, are from rougher runs with fewer k-points, on the structure relaxed from parallel spins. With the two compared states relaxed and with the full k-points, the best other state of short period (spins opposed in none of the pairs at 3.16 Å and all at 7.21 Å) lies 15.6 meV per Co higher. An order that turns over less often, as with two layers up and two down, or unevenly, as with one spin in four, lies closer to parallel spins, at +8.2 meV per Co with the full k-points, but isn't counted as the best other state. The list leaves out further states, from +82 up."]}}